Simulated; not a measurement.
{"material": "amorphous C₃₉B₃₁H₃₀ at 1.558 g/cm³", "family": "covalent amorphous films", "design": {"base": "C", "second": "H", "second_percent": 30, "third": "B", "third_percent": 31, "fourth": null, "fourth_percent": 0, "packing": 64}, "nominal_atomic_percent": {"B": 31.0, "C": 39.0, "H": 30.0}, "method": "One cell of this glass, which learned potentials quenched from the melt and DFT then relaxed. One cell's values scatter about the glass's. Springs hindered gas molecules from forming while it was hot, and where there is Si they also hinder any O from bonding to C or H. The density is an input. So fast a quench leaves far more dangling bonds than a real film has, and the composition may really crystallise or unmix. VASP then calculated the cells in r²SCAN+rVV10 at one k-point, without spin. A cell counts as relaxed if no force is over 0.15 eV/Å. A learned potential proposes how the ions follow a strain or a field, and directions in which it slides are pinned. That can leave one cell's modulus a fifth too high. The moduli are Voigt's averages, an upper bound. Neighbours are counted within 0.4 Å of the sum of their covalent radii but not across four-membered rings, and their means are over the atoms other than hydrogen. The mean bond length averages each kind of bond's median, and leaves out bonds to hydrogen. The formation energy is from the elements' crystals and molecules, whose runs had their own cutoff and k-meshes, with no correction. The electrons' responses are plain r²SCAN's. The spectrum is of independent electrons on a finer mesh, with the empty bands raised by HSE06's shift. The index is at 633 nm, from ε∞ in a finite field, with that spectrum's dispersion. A defect's absorption can pull a cell's index below √ε∞.", "check_against_measurements": {"summary": "Against measurements on deposited films, at their measured densities, this method's mean error, and its root-mean-square error in a change, were: Young's modulus 15% high and 31% (9 cases, and 4 with no value); index 31% high and 76% (10 cases, and 7 with no value); dielectric constant κ 4% low and 23% (13 cases, and 1 with no value). Over amorphous materials of all sorts, they were 1% high and 2% for 50 bond lengths, and 1% high and 13% for 53 coordination numbers. The index did no better than predicting no change. No formation energy or thermal conductivity was compared.", "properties": {"Young's modulus": {"bar": "missed, with an error in a change of 31%, against a bar of 22% and 143% for predicting no change", "least_change_taken_as_resolved": "37%"}, "dielectric constant κ": {"bar": "missed, with an error in a change of 23%, against a bar of 15% and 40% for predicting no change", "least_change_taken_as_resolved": "27%"}, "mean bond length": {"bar": "missed, with an error in a change of 2.7% among films, against a bar of 2% and 22% for predicting no change", "least_change_taken_as_resolved": "4%"}, "mean coordination number": {"bar": "missed, with an error in a change of 13% (15% among films), against a bar of 10% and 69% for predicting no change", "least_change_taken_as_resolved": "17%"}}, "failed": {"refractive index": "an error in a change of 76%, against a bar of 3.5% and 18% for predicting no change"}}, "atoms_in_the_cell": {"B": 40, "C": 50, "H": 38}, "density_g_per_cm3": 1.558, "youngs_modulus_gpa": 110.788, "mean_coordination": 3.889, "mean_bond_length_angstrom": 1.611, "formation_energy_ev_per_atom": 0.151, "pressure_gpa": -2.885, "bulk_modulus_gpa": 68.201, "shear_modulus_gpa": 45.063, "hse06_gap_between_levels_at_gamma_ev": 0.359, "failures": ["It gave no response to a field. Its gap in r²SCAN is under 0.25 eV, which is too narrow for a finite field."], "structure_from_the_learned_potential": {"cubic_cell_side_angstrom": 10.452, "positions_angstrom": {"B": [[5.557, 9.952, 4.81], [9.889, 2.956, 4.264], [0.095, 0.967, 5.706], [6.335, 6.647, 8.307], [1.415, 2.352, 2.698], [6.24, 2.439, 5.668], [3.208, 2.932, 1.334], [3.153, 3.184, 7.638], [2.834, 1.314, 5.782], [8.277, 5.787, 3.996], [3.106, 4.027, 10.443], [6.59, 2.764, 7.461], [3.714, 7.997, 4.963], [1.533, 6.559, 5.238], [6.543, 4.669, 9.573], [5.456, 1.516, 6.942], [6.574, 5.556, 2.003], [10.252, 9.828, 8.447], [6.675, 1.155, 8.208], [9.399, 4.133, 7.168], [1.833, 3.032, 5.357], [2.731, 7.312, 6.66], [2.479, 4.242, 6.427], [9.447, 2.005, 8.311], [8.463, 8.01, 7.728], [3.563, 2.433, 10.115], [0.062, 0.624, 0.925], [1.362, 3.026, 7.182], [7.949, 2.53, 6.243], [4.834, 4.699, 8.69], [7.603, 3.112, 2.591], [4.554, 8.87, 6.864], [1.725, 5.261, 2.238], [2.462, 1.507, 7.498], [0.995, 8.629, 0.012], [6.092, 7.365, 3.888], [2.363, 9.364, 8.413], [6.427, 10.449, 6.919], [3.714, 3.15, 5.801], [7.514, 1.518, 4.754]], "C": [[2.217, 5.826, 6.489], [6.997, 4.098, 1.553], [4.152, 9.46, 5.305], [2.174, 7.971, 5.237], [0.935, 9.776, 1.106], [6.238, 4.198, 8.031], [9.04, 3.589, 5.752], [7.977, 1.907, 7.74], [0.998, 3.306, 3.971], [2.915, 1.901, 2.49], [7.094, 5.337, 7.881], [3.871, 7.416, 9.009], [4.885, 6.316, 8.803], [3.894, 1.917, 6.842], [5.676, 5.867, 9.969], [1.761, 9.427, 5.293], [6.972, 6.224, 3.314], [0.389, 5.758, 4.459], [6.276, 0.721, 5.529], [3.679, 3.653, 9.078], [1.044, 4.768, 3.533], [9.215, 1.838, 5.242], [1.44, 6.723, 1.75], [5.121, 3.417, 5.039], [2.897, 4.498, 1.432], [10.413, 3.3, 7.992], [6.359, 8.957, 3.837], [8.744, 3.612, 3.435], [9.121, 6.629, 7.521], [9.15, 9.333, 7.524], [8.512, 5.396, 7.56], [6.149, 8.887, 7.072], [3.317, 0.937, 9.773], [1.359, 1.725, 6.251], [7.279, 1.661, 3.146], [6.913, 8.102, 8.184], [10.083, 0.816, 9.153], [4.734, 6.87, 4.59], [2.718, 0.451, 8.651], [5.764, 6.435, 0.9], [2.934, 10.255, 5.372], [1.176, 7.14, 0.492], [0.958, 8.844, 8.89], [0.437, 9.947, 5.318], [8.505, 4.319, 4.576], [9.243, 0.489, 0.018], [0.403, 2.083, 1.51], [3.406, 8.248, 7.762], [9.649, 6.617, 3.991], [7.09, 3.763, 0.239]], "H": [[5.019, 3.322, 3.955], [8.801, 9.945, 10.418], [8.544, 10.125, 7.092], [4.785, 6.757, 1.284], [2.988, 6.994, 9.491], [7.482, 2.79, 10.409], [5.45, 4.446, 5.186], [1.458, 5.807, 7.302], [9.508, 7.434, 4.708], [1.974, 9.999, 1.371], [0.548, 9.351, 2.047], [6.299, 7.395, 0.818], [1.484, 7.498, 2.522], [10.17, 6.63, 7.239], [7.998, 1.0, 2.639], [6.421, 0.887, 9.338], [9.939, 2.668, 1.576], [5.125, 6.402, 5.511], [3.777, 5.084, 1.755], [6.502, 8.424, 6.135], [0.912, 2.503, 0.621], [10.103, 9.258, 5.034], [5.931, 9.196, 2.842], [6.283, 1.314, 2.864], [9.793, 7.08, 3.016], [3.061, 0.87, 2.185], [4.285, 8.118, 9.748], [8.447, 1.212, 0.163], [0.803, 7.867, 8.436], [4.27, 6.02, 4.085], [6.811, 8.659, 9.121], [0.17, 3.758, 8.967], [0.637, 1.138, 9.459], [3.579, 0.226, 0.105], [3.541, 2.107, 3.354], [1.114, 6.353, 10.189], [7.416, 9.213, 3.738], [0.024, 5.19, 5.313]]}}, "structure_relaxed_by_dft": {"cubic_cell_side_angstrom": 10.452, "positions_angstrom": {"B": [[5.569, 9.939, 4.801], [9.842, 2.905, 4.291], [0.096, 0.873, 5.697], [6.385, 6.704, 8.361], [1.33, 2.354, 2.761], [6.298, 2.413, 5.631], [3.045, 2.872, 1.249], [3.165, 3.195, 7.638], [2.829, 1.174, 5.859], [8.276, 5.835, 3.938], [3.086, 4.064, 10.391], [6.633, 2.794, 7.43], [3.75, 7.944, 4.954], [1.529, 6.527, 5.23], [6.601, 4.705, 9.57], [5.477, 1.518, 6.932], [6.508, 5.478, 1.993], [10.315, 9.892, 8.38], [6.682, 1.196, 8.21], [9.408, 4.253, 7.183], [1.702, 3.088, 5.37], [2.812, 7.272, 6.658], [2.506, 4.233, 6.381], [9.477, 2.053, 8.284], [8.506, 8.076, 7.736], [3.623, 2.431, 10.077], [0.05, 0.582, 0.937], [1.357, 3.036, 7.168], [7.992, 2.548, 6.235], [4.888, 4.716, 8.679], [7.575, 3.094, 2.577], [4.614, 8.849, 6.86], [1.585, 5.291, 2.198], [2.465, 1.547, 7.521], [1.003, 8.643, 10.424], [6.101, 7.362, 3.886], [2.43, 9.386, 8.353], [6.488, 0.017, 6.942], [3.837, 3.262, 5.892], [7.59, 1.452, 4.744]], "C": [[2.252, 5.819, 6.462], [7.015, 4.066, 1.528], [4.194, 9.403, 5.326], [2.214, 7.921, 5.207], [0.992, 9.79, 1.058], [6.253, 4.237, 7.989], [8.91, 3.781, 5.816], [8.018, 1.937, 7.717], [0.914, 3.328, 3.997], [2.844, 1.94, 2.499], [7.116, 5.405, 7.936], [3.884, 7.444, 9.036], [4.912, 6.364, 8.823], [3.907, 1.915, 6.769], [5.649, 5.846, 9.98], [1.788, 9.35, 5.326], [6.962, 6.197, 3.297], [0.348, 5.811, 4.494], [6.271, 0.697, 5.545], [3.709, 3.675, 9.066], [0.995, 4.813, 3.509], [9.203, 1.66, 5.175], [1.334, 6.754, 1.707], [5.216, 3.462, 5.074], [2.578, 4.393, 1.302], [10.418, 3.371, 7.958], [6.35, 8.949, 3.8], [8.672, 3.559, 3.484], [9.168, 6.698, 7.575], [9.218, 9.391, 7.42], [8.548, 5.473, 7.633], [6.207, 8.923, 7.119], [3.43, 0.932, 9.731], [1.376, 1.707, 6.2], [7.256, 1.649, 3.138], [6.969, 8.157, 8.251], [10.132, 0.863, 9.082], [4.806, 6.835, 4.66], [2.786, 0.451, 8.622], [5.591, 6.299, 0.958], [2.935, 10.171, 5.422], [1.091, 7.163, 0.43], [1.017, 8.886, 8.822], [0.43, 9.852, 5.37], [8.463, 4.343, 4.578], [9.296, 0.467, 10.392], [0.312, 2.0, 1.608], [3.463, 8.222, 7.749], [9.59, 6.683, 4.088], [7.175, 3.781, 0.199]], "H": [[5.034, 3.387, 3.99], [8.871, 9.909, 10.298], [8.643, 10.173, 6.931], [4.545, 6.398, 1.3], [2.992, 7.007, 9.497], [7.609, 2.823, 10.365], [5.614, 4.47, 5.207], [1.506, 5.822, 7.294], [9.403, 7.409, 4.897], [2.03, 10.098, 1.247], [0.688, 9.351, 2.03], [5.934, 7.351, 0.94], [1.346, 7.542, 2.467], [10.217, 6.679, 7.282], [7.93, 0.978, 2.576], [6.435, 0.991, 9.358], [9.841, 2.588, 1.638], [5.268, 6.508, 5.617], [3.41, 4.52, 2.053], [6.567, 8.467, 6.177], [0.838, 2.413, 0.716], [10.13, 9.191, 4.948], [5.828, 9.147, 2.834], [6.231, 1.33, 2.906], [9.772, 7.274, 3.185], [3.048, 0.888, 2.289], [4.282, 8.146, 9.787], [8.461, 1.153, 0.089], [0.857, 7.897, 8.379], [4.395, 5.906, 4.25], [6.879, 8.732, 9.185], [0.198, 3.803, 8.948], [0.683, 1.192, 9.395], [3.74, 0.216, 0.048], [3.499, 2.263, 3.315], [1.054, 6.371, 10.121], [7.397, 9.215, 3.601], [10.441, 5.201, 5.321]]}}, "run_times": ["melt and quenches on learned NEPs in LAMMPS, and an anneal on PET-MAD-S 1.6, 6 runs (127 to 128 atoms): 6,416 to 11,173 s each on 4 vCPUs (AMD EPYC).", "r²SCAN+rVV10 relaxation in VASP, 6 runs (127 to 128 atoms): 542 to 2,592 s each on 16 vCPUs (AMD EPYC, Intel Xeon).", "r²SCAN response to a field in VASP, 3 runs (128 atoms): 1,281 to 3,494 s each on 16 vCPUs (AMD EPYC).", "r²SCAN+rVV10 force constants in VASP, 3 runs (128 atoms): 472 to 1,362 s each on 16 vCPUs (AMD EPYC).", "r²SCAN+rVV10 elastic constants in VASP, 6 runs (127 to 128 atoms): 1,069 to 1,548 s each on 16 vCPUs (AMD EPYC).", "HSE06 levels in VASP, 4 runs (128 atoms): 91 to 112 s each on 16 vCPUs (AMD EPYC).", "r²SCAN optical spectrum in VASP, 4 runs (128 atoms): 300 to 413 s each on 16 vCPUs (AMD EPYC, Intel Xeon).", "r²SCAN response to a field in VASP, with no result: 83 s on 16 vCPUs (AMD EPYC)."]}